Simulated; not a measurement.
{"film": "Mo", "face": "Mo(110)", "precursor": "MoCp2Cl2", "co_reactants": ["H2O2"], "abbreviations": {"CpH": "cyclopentadiene, C5H6", "Cp": "cyclopentadienyl, C5H5"}, "about": "A calculated cycle of thermal atomic layer deposition (ALD), in growth on one face of the film itself, so it says nothing of nucleation on another material. Its values are calculated, and use a measurement only where they say so. The precursor and the process may never have been tried, and volatility wasn't calculated. * marks an adsorbed species, (g) a gas and (s) a solid. Formulas show which atoms are joined, and no multiple bonds.", "caveat": "In rev-vdW-DF2's tests of this slab with Cl, CO and an adatom, a finer k-mesh than the energies' moved an energy of adsorption by up to 0.03 eV (1.5%), a wider cell (where the site was the same) by 0.02 eV (0.8%), and more held layers by 0.02 eV (0.9%), where the percentages are of those energies' mean size. ", "series": ["Thermal ALD on Mo(110) with H2O2, in which the metal's precursor changes", "Thermal ALD on Mo(110) from MoCp2Cl2, in which the co-reactant changes", "Thermal ALD from MoCp2Cl2 and H2O2, in which the film or its face changes"], "conditions": "MoCp2Cl2 at 10 Pa for 2 s, then H2O2 at 100 Pa for 10 s, each followed by 5 s in vacuum.", "method": {"slab": "The slab was cut from the crystal at rev-vdW-DF2's lattice (a = 3.149 Å), and is 6.7 Å thick, with its lowest 50% of atoms held.", "dft": "Plane-wave PAW DFT in our DFT code. Each adsorbed fragment and each step was calculated alone on a slab about 11 to 14 Å wide. Learned potentials proposed poses and paths, and rev-vdW-DF2 gave the structures and the adsorbates' harmonic vibrations. r²SCAN+rVV10, optB88-vdW and RPBE are single points on those. optB88-vdW is close kin to rev-vdW-DF2, so their agreement shows little. RPBE has no dispersion, and can leave a molecule unbound on those structures, which acts as a false barrier to its landing, so its kinetics means little for bulky precursors.", "network": "The steps were listed by rule: the loss of each ligand, the scissions of small fragments, chosen transfers of H and of ligands, and the ways to volatile products. A step outside that list may be faster. A metal complex or silane that any of our cycles doses is taken only in the pose in which it lands, even where a step makes it on the face. Some have a form that is lower by 0.2 to about 2 eV, so such a step can be far too slow. A larger ligand breaks down only by the one or two routes that a rough search with the learned potential PET-MAD found easiest, and takes H in one order. That choice matters: for one Ru precursor, adding other cycles' carbon fragments cut the growth 7 to 600 times, and the precursor's own deposition thousands of times.", "rates": "Harmonic transition-state theory, on the adsorbates' own modes less a saddle's lowest, with those under 50 cm⁻¹ raised to that, and ideal gases with their full entropy. There's no tunnelling, and equivalent paths count once. Diffusion and a molecule's landing in its adsorbed state are assumed to have no barrier. An atom joins or leaves a solid, with no barrier, as a bare adatom. On a flat face a lone one usually lies well above the solid, so the last ligand may leave more easily at a real step or island. A metal atom can also do so with one of the face's O, as at a kink, and in a further run with one halogen. Either can give etching, which may or may not be real. Where DFT's layers of a compound film's own elements, or of Al or Zn, gather into islands, atoms also pass straight between those and the solids, which can speed etching as well as growth, though a step's values are a lone adatom's. Other atoms first have to leave theirs.", "simulation": "Our own mean-field rate equations, with 15 sites a nm² and nothing fitted to measurements, ran from the clean face for up to 100 cycles. Residues can go on building up for thousands, so even a growth that isn't marked as still changing may later fall, or stop. By-products never return, one with a metal, Si or B but no C or H leaves no faster than its vapour pressure in that functional allows (where it isn't also a reactant, and the calculated solids and 100 Pa of O2 can make it up; RPBE's is often many powers of ten above the others', and can give false etching), and the face keeps its structure. In a cycle, residues stay on top and block the face, and a solid that their chemical potentials favour is only noted. The precursor was also run by itself, on the steps that all its cycles on this face share, and once more with its metal's carbides, nitrides, oxides and phosphides free to grow and one atomic layer of the film within reach. Any carbon of its own can also become graphite, with no barrier, in a third such run, and in no other. In those three its own O, and its N except on a nitride, are crowded as its other fragments are. No other solid has a surface of its own, so the model can miss the growth of an oxide that ends a real window. The cycles ended sooner only where they repeated exactly, or were very slow to integrate. Any others are marked as still changing if their deposit varied by over 5% plus 0.005 atoms a nm² in the last 30, unless they swing. A swing's mean can depend on the time steps. Bare foreign adatoms that are under 1e-20 a site name no solid, unless the face also holds islands of them, or bare carbon chains.", "crowding": "A fragment's binding weakens as in DFT's layers of it, or of one with the same two or more atoms other than H, and steeply beyond the densest, which a small cell can make too sharp for a large ligand. Any other, and NH3, is raised by the layer's spreading pressure times its van der Waals footprint, and if it's volatile by at most its binding. Any attraction in DFT's layers is left out, unless single atoms gather into islands. A gas with a calculated vapour pressure counts as volatile above 1e-4 Pa, a sharp switch that can itself start or stop the growth. Only this cycle's own layers lend their curves, so another cycle on this face may crowd the same fragment differently. A molecule that may lie on top of the layer takes almost no room, so one that evaporates slowly can pile up past a layer. A metal complex's saddle is raised as its reactants are, and any other by the mean of its two sides. There are no hydrogen bonds between unlike species, so NH3 and H2O are hindered too much. In 5678 of our rev-vdW-DF2 calculations of a fragment or a saddle in a layer of another, made after this rule was chosen, the mean rise was 0.52 eV, and 0.80 eV by this rule, whose mean error was 0.50 eV (77% of the rises' mean size). 40% of those layers were of O, CO, Cl or F, and 75% on pure metals. A full layer can jam, since a step's products need their whole size in it, which can give a false lack of growth. Growth can be very sensitive to those sizes: making one residue 7% smaller cut one cycle's a hundredfold, and giving fragments that differ only in H their own sizes, in place of one, moved some onsets by over 200 K, in several functionals alike. The model also assumes that H crowds only H, that bare metal atoms crowd only each other, that a co-reactant's own O, N, halogen, Si, B, Al or Zn species crowd only each other (but for O beside a halide or oxide precursor), and that all the rest crowd each other. In DFT's layers those groups do crowd each other. The assumption stands in for a real layer's defects and for reactions on top of it, so the groups' amounts can add up to more than a real face holds. One further run has a single group. Where a layer was calculated in two cells, and its lone fragment binds more strongly in the wider one than in the narrower, that gain is left out, as is any smaller repulsion."}, "checks_against_measurements": ["This model missed our pass mark against published processes (70% of each outcome right, and temperatures within 50 K, better than guessing their median and 75% in order). So did an earlier version, whose cases guided its changes. It ran at its own doses, on flat faces, and is fitted to no case, but wasn't built blind to any. Growth counted, self-limited or not, at any temperature that the paper tried, unless one foreign solid stayed favoured. The figures are rev-vdW-DF2's. Its new cases are too few for a pass. Of 6 processes that grew the metal, it grew it in 3, but all of those are just old cases with one more dose. In 6 that grew an oxide or a nitride, it grew no metal, but nothing else either. For 7 precursors, its temperatures of decomposition were a mean 219 K from the published ones (42% of the absolute temperature; +162 K with its sign), or 120 K (23%; +40 K) if their carbon can become graphite, against 85 K for guessing their median. Many of the published ones are only upper bounds, and one is disputed. On the old cases, which are no test of the changes, it grew the metal in 19 of the 24 that did (RPBE in 4, and rev-vdW-DF2 in 2 if every adsorbate crowds every other), and wrongly in 3 of the 11 that didn't. It was off by 78 K (16%; +58 K) in 18 lowest reported temperatures of growth, against 47 K for guessing, and by 267 K (50%; +255 K) in 8 of decomposition, or 126 K (24%; +37 K) with graphite, against 86 K. Temperatures outside 50 to 650 °C count as those ends, and without graphite 9 of the 15 precursors didn't decompose below 650 °C. Most of the processes that grew the metal burn the ligands of Ru, Rh or Ir, and none confirms the model's growth from a chloride, or of a silicide or an aluminide.", "Against the tabulated enthalpies of 26 whole reactions of 12 precursors (halides, carbonyls and RuO₄), for each molecule of precursor, the mean absolute error was 1.57 eV (47% of the mean size) in rev-vdW-DF2, 1.59 (47%) in r²SCAN+rVV10, 1.94 (57%) in optB88-vdW and 1.76 (52%) in RPBE. Every one was too far uphill in every method, so the methods' spread doesn't show this error. VASP repeated three of them in all but RPBE, and was a further 0.05 to 0.36 eV uphill (2% to 13% of the error). In rev-vdW-DF2, 93 differences between them of over 0.3 eV (5.1 on average) were 15% off, and 95% had the right sign. So rev-vdW-DF2 missed our pass mark (0.5 eV and 15%). For 3 that burn two precursors' ligands, the mean absolute error was 5.53 eV (8.9% of the mean size) in rev-vdW-DF2, 4.46 (7.1%) in r²SCAN+rVV10, 5.67 (9.1%) in optB88-vdW and 4.88 (7.8%) in RPBE. So rev-vdW-DF2 missed our pass mark (the same).", "Against 15 barriers of small molecules on Ru, Rh, Ir and NiAl, derived from measurements (three are those of functionals that match molecular beams, one of them RPBE), the mean absolute error was 0.41 eV (46% of the mean size) in rev-vdW-DF2, 0.50 (55%) in r²SCAN+rVV10, 0.35 (39%) in optB88-vdW and 0.16 (18%) in RPBE. On average rev-vdW-DF2 put the 7 from the gas 0.56 eV (77%) too low, the 5 splittings on the surface 0.29 eV (31%) too low and the 3 recombinations 0.28 eV (22%) too high. In rev-vdW-DF2, 29 differences between them of over 0.2 eV (0.87 on average) were 58% off, and 86% had the right sign. So rev-vdW-DF2 missed our pass mark (0.2 eV and 25%, with differences under 50% off and 85% right in sign). RPBE met it. Trends between faces are barely tested. No measured case had a halogen, a precursor or a large ligand, or was on Mo or a silicide.", "Against 9 binding energies of H, O and small molecules on Ru, Rh and Ir, derived from measurements, the mean absolute error was 0.33 eV (29% of the mean size) in rev-vdW-DF2, 0.49 (43%) in r²SCAN+rVV10, 0.33 (29%) in optB88-vdW and 0.29 (25%) in RPBE. In rev-vdW-DF2, all of them were too strong. RPBE's error is mostly that of NH₃ and two alkanes, which it binds too weakly or not at all. In rev-vdW-DF2, 7 differences between them of over 0.2 eV (0.61 on average) were 25% off, and 100% had the right sign. So rev-vdW-DF2 missed our pass mark (0.2 eV and 25%, with differences under 50% off and 85% right in sign). Trends between faces are barely tested. No measured case had a halogen, a precursor or a large ligand, or was on Mo or a compound."], "this_network": {"fragments": 99, "steps": {"with a saddle": 157, "with no saddle on their lowest proposed path": 4, "with an estimated top": 12, "dropped, since a fragment of theirs falls apart by itself": 5, "left out for want of a value": 1}, "layers": 13, "left_out": ["MoCl* + H* → Mo* + HCl*"]}, "how_steps_are_given": "Each functional's list is the reaction energy and the barrier (electronic, in eV), and log10 of the rate constant per second at 200, 300 and 400 °C. All are for the bare face, and count from reactants that lie apart, so crowding changes them. A rate is the constant times each reactant's coverage, and a landing's is for one site at its dose's pressure. The bonds and the prefactor are rev-vdW-DF2's, and the prefactor goes with the electronic barrier at 300 °C. The lists of fastest steps rank only scissions, chosen transfers and desorption, and not additions or most other reverse steps, which may be faster.", "cycle": {"simulation": "rev-vdW-DF2's at 400 °C", "outcome": "no growth of Mo, with solid MoO2 favoured", "route": "A closed route for one unit of film, which doesn't run at any useful rate. It's pieced together from the commonest steps in any of that simulation's cycles, with a preference for taking up a co-reactant and for ordinary by-products.", "net": {"reaction": "MoCp2Cl2(g) + H2O2(g) → Mo(s) + 5/3 CpH(g) + 5/3 CO(g) + 1/6 O2(g) + 2 HCl(g)", "electronic energy, and free energy at 200, 300 and 400 °C with each gas at 1 bar, in eV": {"rev-vdW-DF2": [1.16, -1.89, -2.44, -2.98], "r²SCAN+rVV10": [1.43, -1.62, -2.17, -2.71], "optB88-vdW": [1.13, -1.92, -2.47, -3.01], "RPBE": [0.1, -2.94, -3.49, -4.03]}, "agreement": "The functionals agree on the sign at 300 °C, where they differ by up to 1.32 eV, or 50% of its mean size.", "by_other_methods": {"about": "Enthalpy at 298 K, partly from measurement. The gases and the solid's free atoms are in each method, in Gaussians, with rev-vdW-DF2's vibrations. The atoms condense by their elements' measured enthalpies of sublimation (CRC Handbook, 2000), and a compound forms from its elements in rev-vdW-DF2. It has no spin–orbit coupling, whose lowering of a heavy atom would put deposition further downhill. No rate or simulation uses it. Against the tabulated enthalpies of 12 reductions of gaseous halides and oxides by H₂, the mean absolute error was 0.46 eV (20% of the mean size) in ωB97M-V, 0.55 (23%) in ωB97M(2) and 0.35 (15%) in CCSD(T). So ωB97M-V missed our pass mark (0.5 eV and 15%). On the 26 reactions by which the slabs' methods were checked, the mean absolute error was 0.72 eV (21% of the mean size) in ωB97M-V, 0.85 (25%) in ωB97M(2) and 0.32 (9.4%) in CCSD(T). On the 3 that burn ligands, the mean absolute error was 1.68 eV (2.7% of the mean size) in ωB97M-V, 1.68 (2.7%) in ωB97M(2) and 0.32 (2.1%) in CCSD(T) (on the 1 that gave a value). No scored case had Rh or Ir.", "enthalpy_at_25_°C_eV": {"CCSD(T)": -0.22, "ωB97M-V": -0.44, "ωB97M(2)": 0.22}}}, "doses": [{"dose": "MoCp2Cl2", "sum": "MoCp2Cl2(g) → Mo(s) + 5/3 CpH(g) + 2/3 C2* + 2 Cl* + 1/3 C*", "steps": [{"step": "MoCp2Cl2(g) → MoCp2Cl2*", "rev-vdW-DF2": [-3.28, 0.0, 3.7, 3.6, 3.6], "r²SCAN+rVV10": [-3.61, 0.0, 3.7, 3.6, 3.6], "optB88-vdW": [-3.09, 0.0, 3.7, 3.6, 3.6], "RPBE": [-0.93, 0.0, 3.7, 3.6, 3.6]}, {"step": "MoCp2Cl2* → MoCp2* + 2 Cl*, with no saddle by assumption", "note": "Many starts of MoCp2Cl2* fell apart as they relaxed on the learned potential PET-MAD, so the simulation lets it split and rejoin with no saddle, beside any path that has one. DFT didn't test that.", "reaction_energy_eV": {"rev-vdW-DF2": -3.55, "r²SCAN+rVV10": -3.77, "optB88-vdW": -3.45, "RPBE": -3.28}}, {"step": "MoCp2* → Mo(Cp)* + (Cp)*", "rev-vdW-DF2": [-0.1, 0.43, 8.1, 9.0, 9.7], "r²SCAN+rVV10": [-0.09, 0.48, 7.5, 8.6, 9.3], "optB88-vdW": [-0.06, 0.29, 9.6, 10.3, 10.8], "RPBE": [0.15, 0.16, 11.0, 11.4, 11.8], "bonds_at_the_saddle": "Mo–C 3.42 Å", "log10_prefactor": 12.8}, {"step": "Mo(Cp)* → Mo* + (Cp)*", "rev-vdW-DF2": [-0.03, 0.15, 11.0, 11.3, 11.5], "r²SCAN+rVV10": [-0.05, 0.18, 10.7, 11.1, 11.3], "optB88-vdW": [-0.07, 0.11, 11.4, 11.7, 11.9], "RPBE": [-0.12, 0.11, 11.4, 11.6, 11.8], "bonds_at_the_saddle": "Mo–C 3.27 Å", "log10_prefactor": 12.6}, {"step": "(Cp)* → CHCHCHCHCH*", "times": "1/3", "rev-vdW-DF2": [-0.53, 0.63, 6.7, 7.8, 8.6], "r²SCAN+rVV10": [-0.61, 0.65, 6.6, 7.7, 8.5], "optB88-vdW": [-0.52, 0.66, 6.4, 7.6, 8.4], "RPBE": [-0.46, 0.69, 6.2, 7.4, 8.2], "bonds_at_the_saddle": "C–C 2.00 Å", "log10_prefactor": 13.4}, {"step": "CHCHCHCHCH* → CHCHCCHCH* + H*", "times": "1/3", "rev-vdW-DF2": [-0.44, 0.43, 10.5, 11.0, 11.4], "r²SCAN+rVV10": [-0.53, 0.4, 10.7, 11.2, 11.6], "optB88-vdW": [-0.42, 0.48, 9.9, 10.5, 11.0], "RPBE": [-0.38, 0.49, 9.8, 10.5, 10.9], "bonds_at_the_saddle": "C–H 1.54 Å", "log10_prefactor": 14.8}, {"step": "CHCHCCHCH* → CHCHCCH* + CH*", "times": "1/3", "rev-vdW-DF2": [-0.7, 0.56, 7.8, 8.7, 9.4], "r²SCAN+rVV10": [-0.83, 0.51, 8.3, 9.2, 9.8], "optB88-vdW": [-0.64, 0.67, 6.5, 7.7, 8.6], "RPBE": [-0.72, 0.61, 7.2, 8.2, 9.0], "bonds_at_the_saddle": "C–C 1.90 Å", "log10_prefactor": 13.6}, {"step": "CHCHCCH* → C2H2* + CHC*", "times": "1/3", "rev-vdW-DF2": [-0.95, 0.41, 8.9, 9.6, 10.1], "r²SCAN+rVV10": [-1.09, 0.4, 9.0, 9.7, 10.2], "optB88-vdW": [-0.95, 0.46, 8.4, 9.2, 9.8], "RPBE": [-0.97, 0.46, 8.4, 9.2, 9.8], "bonds_at_the_saddle": "C–C 1.85 Å", "log10_prefactor": 13.2}, {"step": "C2H2* → CHC* + H*", "times": "1/3", "rev-vdW-DF2": [-0.03, 1.07, 3.5, 5.3, 6.5], "r²SCAN+rVV10": [-0.08, 1.12, 3.0, 4.8, 6.1], "optB88-vdW": [-0.01, 1.1, 3.2, 5.0, 6.3], "RPBE": [0.01, 1.12, 3.0, 4.9, 6.2], "bonds_at_the_saddle": "C–H 1.69 Å", "log10_prefactor": 14.7}, {"step": "CHC* → C2* + H*", "times": "2/3", "rev-vdW-DF2": [-0.15, 1.0, 3.8, 5.5, 6.6], "r²SCAN+rVV10": [-0.21, 1.02, 3.6, 5.3, 6.5], "optB88-vdW": [-0.14, 1.05, 3.3, 5.1, 6.3], "RPBE": [-0.1, 1.05, 3.3, 5.0, 6.3], "bonds_at_the_saddle": "C–H 1.39 Å", "log10_prefactor": 14.3}, {"step": "CH* → C* + H*", "times": "1/3", "rev-vdW-DF2": [-0.01, 1.11, 2.3, 4.2, 5.5], "r²SCAN+rVV10": [-0.03, 1.18, 1.5, 3.5, 4.9], "optB88-vdW": [0.04, 1.17, 1.6, 3.6, 5.0], "RPBE": [0.16, 1.24, 0.9, 3.0, 4.5], "bonds_at_the_saddle": "C–H 1.53 Å", "log10_prefactor": 13.9}, {"step": "(Cp)* + H* → CpH*", "times": "5/3", "rev-vdW-DF2": [0.68, 0.93, 3.5, 5.2, 6.4], "r²SCAN+rVV10": [0.73, 0.98, 2.9, 4.7, 6.0], "optB88-vdW": [0.66, 0.98, 3.0, 4.7, 6.0], "RPBE": [0.63, 0.95, 3.3, 5.0, 6.2], "bonds_at_the_saddle": "C–H 1.48 Å", "log10_prefactor": 13.3}, {"step": "CpH* → CpH(g)", "times": "5/3", "rev-vdW-DF2": [2.52, 2.52, -8.9, -4.2, -0.9], "r²SCAN+rVV10": [2.81, 2.81, -12.0, -6.7, -3.1], "optB88-vdW": [2.36, 2.36, -7.2, -2.8, 0.3], "RPBE": [1.12, 1.12, 6.1, 8.1, 9.6], "log10_prefactor": 18.0}, {"step": "Mo* → Mo(s)", "reaction_energy_eV": {"rev-vdW-DF2": -1.12, "r²SCAN+rVV10": -1.18, "optB88-vdW": -1.03, "RPBE": -0.99}}]}, {"dose": "H2O2", "sum": "H2O2(g) + 2/3 C2* + 2 Cl* + 1/3 C* → 5/3 CO(g) + 1/6 O2(g) + 2 HCl(g)", "steps": [{"step": "H2O2(g) → 2 OH*", "note": "No minimum was found for H2O2*, whose pieces stand for it.", "rev-vdW-DF2": [-6.26, 0.0, 5.1, 5.1, 5.1], "r²SCAN+rVV10": [-6.75, 0.0, 5.1, 5.1, 5.1], "optB88-vdW": [-6.33, 0.0, 5.1, 5.1, 5.1], "RPBE": [-5.25, 0.0, 5.1, 5.1, 5.1]}, {"step": "Cl* + OH* → HCl* + O*", "times": "2", "note": "Its lowest proposed path had no saddle. Any further barrier is the height of a pose on that path over the lowest one.", "rev-vdW-DF2": [1.37, 1.37, 1.0, 3.4, 5.0], "r²SCAN+rVV10": [1.51, 1.51, -0.5, 2.2, 4.0], "optB88-vdW": [1.35, 1.35, 1.2, 3.6, 5.2], "RPBE": [1.16, 1.16, 2.9, 4.9, 6.3], "log10_prefactor": 15.4}, {"step": "C2* + O* → CCO*", "times": "2/3", "rev-vdW-DF2": [2.17, 2.7, -15.2, -10.2, -6.7], "r²SCAN+rVV10": [2.36, 2.87, -17.0, -11.7, -8.0], "optB88-vdW": [2.22, 2.74, -15.7, -10.6, -7.0], "RPBE": [1.98, 2.7, -15.2, -10.2, -6.7], "bonds_at_the_saddle": "C–O 1.58 Å", "log10_prefactor": 13.5}, {"step": "CCO* → CO* + C*", "times": "2/3", "rev-vdW-DF2": [-0.3, 0.84, 4.9, 6.4, 7.5], "r²SCAN+rVV10": [-0.37, 0.89, 4.4, 6.1, 7.2], "optB88-vdW": [-0.3, 0.79, 5.4, 6.9, 7.9], "RPBE": [-0.23, 0.64, 7.0, 8.2, 9.1], "bonds_at_the_saddle": "C–C 1.78 Å", "log10_prefactor": 13.9}, {"step": "HCl* → HCl(g)", "times": "2", "rev-vdW-DF2": [0.36, 0.36, 10.5, 11.1, 11.4], "r²SCAN+rVV10": [0.43, 0.43, 9.8, 10.4, 10.9], "optB88-vdW": [0.37, 0.37, 10.4, 11.0, 11.3], "RPBE": [-0.06, 0.0, 13.0, 13.1, 13.1], "log10_prefactor": 14.2}, {"step": "C* + O* → CO*", "rev-vdW-DF2": [1.73, 2.56, -13.8, -9.0, -5.7], "r²SCAN+rVV10": [1.88, 2.79, -16.1, -11.0, -7.4], "optB88-vdW": [1.71, 2.54, -13.5, -8.8, -5.5], "RPBE": [1.4, 2.42, -12.3, -7.8, -4.7], "bonds_at_the_saddle": "C–O 1.88 Å", "log10_prefactor": 13.5}, {"step": "CO* → CO(g)", "times": "5/3", "rev-vdW-DF2": [1.97, 1.97, -4.7, -1.1, 1.4], "r²SCAN+rVV10": [2.17, 2.17, -6.7, -2.8, -0.1], "optB88-vdW": [1.91, 1.91, -4.0, -0.5, 1.8], "RPBE": [1.45, 1.45, 0.9, 3.5, 5.3], "log10_prefactor": 16.2}, {"step": "2 O* → O2*, with no saddle by assumption", "times": "1/6", "note": "Many starts of O2* fell apart as they relaxed on the learned potential PET-MAD, so the simulation lets it split and rejoin with no saddle, beside any path that has one. DFT didn't test that.", "reaction_energy_eV": {"rev-vdW-DF2": 6.85, "r²SCAN+rVV10": 7.38, "optB88-vdW": 6.89, "RPBE": 6.29}}, {"step": "O2* → O2(g)", "times": "1/6", "rev-vdW-DF2": [1.65, 1.65, -1.2, 1.7, 3.7], "r²SCAN+rVV10": [1.42, 1.42, 1.2, 3.7, 5.4], "optB88-vdW": [1.7, 1.7, -1.8, 1.2, 3.3], "RPBE": [1.24, 1.24, 3.1, 5.3, 6.8], "log10_prefactor": 16.2}]}]}, "competing_reactions": {"fastest_steps_of_each_reactant_and_ligand": {"MoCp2Cl2*": [{"step": "MoCp2Cl2* → Mo(cyclo[CCHCHCHCH])CpCl2* + H*", "note": "In DFT further bonds parted beyond its top.", "rev-vdW-DF2": [-3.82, 0.02, 13.0, 13.1, 13.1], "r²SCAN+rVV10": [-4.05, 0.02, 13.0, 13.1, 13.1], "optB88-vdW": [-3.72, 0.03, 13.0, 13.0, 13.0], "RPBE": [-3.12, 0.03, 13.0, 13.0, 13.0], "bonds_at_the_saddle": "C–H 1.42 Å", "log10_prefactor": 13.2}, {"step": "MoCp2Cl2* → MoCp2* + 2 Cl*, with no saddle by assumption", "values": "as above"}, {"step": "MoCp2Cl2* → MoCpCl2* + (Cp)*", "note": "Its top isn't a converged saddle, but is held where a learned potential's was. In DFT further bonds parted beyond its top.", "rev-vdW-DF2": [-2.91, 0.1, 11.6, 11.8, 12.0], "r²SCAN+rVV10": [-3.16, 0.11, 11.6, 11.8, 11.9], "optB88-vdW": [-2.91, 0.08, 11.9, 12.0, 12.2], "RPBE": [-2.74, 0.1, 11.7, 11.9, 12.0], "log10_prefactor": 12.7}, {"step": "MoCp2Cl2* → MoCp2Cl2(g)", "rev-vdW-DF2": [3.28, 3.28, -18.5, -12.2, -7.8], "r²SCAN+rVV10": [3.61, 3.61, -22.1, -15.1, -10.3], "optB88-vdW": [3.09, 3.09, -16.6, -10.6, -6.4], "RPBE": [0.93, 0.93, 6.5, 8.5, 9.8], "log10_prefactor": 16.6}], "(Cp)*": [{"step": "(Cp)* → CHCHCHCHCH*", "values": "as above"}, {"step": "(Cp)* → cyclo[CCHCHCHCH]* + H*", "rev-vdW-DF2": [-0.31, 0.75, 6.2, 7.3, 8.2], "r²SCAN+rVV10": [-0.41, 0.75, 6.2, 7.4, 8.2], "optB88-vdW": [-0.29, 0.8, 5.7, 6.9, 7.8], "RPBE": [-0.27, 0.78, 5.9, 7.1, 8.0], "bonds_at_the_saddle": "C–H 1.51 Å", "log10_prefactor": 14.0}, {"step": "(Cp)* + O* → cyclo[CCHCHCHCH]* + OH*", "rev-vdW-DF2": [0.81, 1.51, -2.2, 0.4, 2.3], "r²SCAN+rVV10": [0.76, 1.51, -2.2, 0.4, 2.3], "optB88-vdW": [0.82, 1.55, -2.6, 0.1, 2.0], "RPBE": [0.83, 1.5, -2.1, 0.5, 2.4], "bonds_at_the_saddle": "C–H 1.58 Å, H–O 1.16 Å", "log10_prefactor": 13.7}]}, "the_precursor_alone": {"about": "One dose and purge of the precursor on the clean face at 400 °C, in rev-vdW-DF2's simulation.", "gases_given_off_less_taken_up_per_nm2": {"H2(g)": 5.6, "MoCp2Cl2(g)": -1.1}, "left_on_each_nm2": {"C2*": 5.2, "Cl*": 2.2, "C*": 0.76}, "one_of_its_routes": "MoCp2Cl2(g) → Mo(s) + 5 H2(g) + 5 C2* + 2 Cl*", "steps": [{"step": "MoCp2Cl2(g) → MoCp2Cl2*", "values": "as above"}, {"step": "MoCp2Cl2* → MoCp2* + 2 Cl*, with no saddle by assumption", "values": "as above"}, {"step": "MoCp2* → Mo(Cp)* + (Cp)*", "values": "as above"}, {"step": "Mo(Cp)* → Mo* + (Cp)*", "values": "as above"}, {"step": "(Cp)* → CHCHCHCHCH*", "times": "2", "values": "as above"}, {"step": "CHCHCHCHCH* → CHCHCCHCH* + H*", "times": "2", "values": "as above"}, {"step": "CHCHCCHCH* → CHCHCCH* + CH*", "times": "2", "values": "as above"}, {"step": "CHCHCCH* → C2H2* + CHC*", "times": "2", "values": "as above"}, {"step": "C2H2* → CHC* + H*", "times": "2", "values": "as above"}, {"step": "CHC* → C2* + H*", "times": "4", "values": "as above"}, {"step": "CH* → C* + H*", "times": "2", "values": "as above"}, {"step": "2 C* → C2*", "rev-vdW-DF2": [-0.13, 1.65, -4.3, -1.3, 0.9], "r²SCAN+rVV10": [-0.1, 1.72, -5.0, -1.9, 0.4], "optB88-vdW": [-0.21, 1.57, -3.5, -0.6, 1.4], "RPBE": [-0.35, 1.39, -1.5, 1.1, 2.8], "bonds_at_the_saddle": "C–C 2.06 Å", "log10_prefactor": 13.2}, {"step": "2 H* → H2*, with no saddle by assumption", "times": "5", "note": "Many starts of H2* fell apart as they relaxed on the learned potential PET-MAD, so the simulation lets it split and rejoin with no saddle, beside any path that has one. DFT didn't test that.", "reaction_energy_eV": {"rev-vdW-DF2": 1.01, "r²SCAN+rVV10": 1.13, "optB88-vdW": 0.99, "RPBE": 0.95}}, {"step": "H2* → H2(g)", "times": "5", "rev-vdW-DF2": [0.4, 0.4, 10.5, 11.1, 11.6], "r²SCAN+rVV10": [0.49, 0.49, 9.5, 10.3, 10.9], "optB88-vdW": [0.35, 0.35, 11.0, 11.6, 11.9], "RPBE": [0.21, 0.21, 12.6, 12.8, 13.0], "log10_prefactor": 14.7}, {"step": "Mo* → Mo(s)", "values": "as above"}]}, "by_thermodynamics": {"about": "Each reactant's most favourable overall reaction by itself or with the film, whatever its rate, among the calculated solids and this network's gases, by rev-vdW-DF2's free energy at 300 °C.", "MoCp2Cl2": {"reaction": "20 Mo(s) + MoCp2Cl2(g) → MoCl2(s) + 10 Mo2C(s) + 5 H2(g)", "electronic energy, and free energy at 200, 300 and 400 °C with each gas at 1 bar, in eV": {"rev-vdW-DF2": [-7.6, -10.96, -11.37, -11.82], "r²SCAN+rVV10": [-6.67, -10.02, -10.44, -10.88], "optB88-vdW": [-7.22, -10.58, -10.99, -11.44], "RPBE": [-4.58, -7.94, -8.35, -8.8]}, "agreement": "The functionals agree on the sign at 300 °C, where they differ by up to 3.02 eV, or 29% of its mean size."}, "H2O2": {"reaction": "Mo(s) + H2O2(g) → MoO2(s) + H2(g)", "electronic energy, and free energy at 200, 300 and 400 °C with each gas at 1 bar, in eV": {"rev-vdW-DF2": [-4.86, -4.71, -4.64, -4.57], "r²SCAN+rVV10": [-5.14, -4.99, -4.92, -4.85], "optB88-vdW": [-5.19, -5.03, -4.96, -4.9], "RPBE": [-3.96, -3.8, -3.73, -3.66]}, "agreement": "The functionals agree on the sign at 300 °C, where they differ by up to 1.23 eV, or 27% of its mean size."}}, "decomposition_in_the_gas": {"method": "Single points in Gaussian bases in our DFT code, on PBE0-D3(BJ) structures, for the single steps that a search with the learned potential OrbMol-v2 found likeliest. Saddles have transition-state theory's rates, and bonds that break without one a ceiling, from rejoining at every collision. The rates are for 10 Pa of the vapour in 100 Pa of N2, and are forward ones alone, so less is lost where the products rejoin. Surfaces, chains and routes of several steps aren't counted, and can be far faster. Against 5 measured rates of silanes' and aluminium alkyls' eliminations at high pressure, the rates were off by a mean factor of 18.1 in ωB97M-V, 19.8 in PBE0-D3(BJ) and 86.0 in r²SCAN-D4. As free-energy barriers, in ωB97M-V, 8 differences between them of over 0.2 eV (0.68 on average) were 29% off, and 100% had the right sign. So ωB97M-V missed our pass mark (tenfold, with differences under 50% off and 85% right in sign). No transition metal's rate was checked, nor the slowing at low pressure. These rates aren't in the simulation.", "MoCp2Cl2": {"fastest_at_400_°C": "MoCp2Cl2 → MoCpCl2 + Cp", "doubts": ["Some of these results are doubtful; see the notes after them."], "log10 of a ceiling on the calculated channels' forward rate per second at 200, 300 and 400 °C": {"ωB97M-V": [-5.4, -0.6, 2.7], "PBE0-D3(BJ)": [-4.4, 0.2, 3.4], "r²SCAN-D4": [-3.2, 1.2, 4.1], "ωB97M(2)": [-11.5, -5.7, -1.6], "CCSD(T)": [-9.3, -3.8, 0.0]}, "notes_on_the_results": {"doubts": ["The fastest channel, MoCp2Cl2 → MoCpCl2 + Cp, needs a change of spin, so its real rate may be lower by many powers of ten.", "ωB97M-V's energy of MoCp2Cl2 → MoCpCl2 + Cp is 35 kJ/mol below CCSD(T)'s 307 (both electronic), so the main value is unsure.", "The energy of MoCp2Cl2 → MoCpCl2 + Cp by ωB97M(2) lies 56 kJ/mol outside the other functionals' 252 to 272 (all electronic). Either side may be wrong."]}}, "H2O2": {"fastest_at_400_°C": "H2O2 → 2 OH", "doubts": ["The total lacks H2O2 → H2 + O2, which has no rate but may be faster."], "log10 of a ceiling on the calculated channels' forward rate per second at 200, 300 and 400 °C": {"ωB97M-V": [-11.9, -8.1, -5.5], "PBE0-D3(BJ)": [-11.1, -7.5, -4.9], "r²SCAN-D4": [-10.5, -7.0, -4.5], "ωB97M(2)": [-12.1, -8.3, -5.6], "CCSD(T)": [-11.5, -7.8, -5.2]}}}}, "simulated_growth": {"about": "Simulated every 25 °C. Growth is the metal's atoms a nm² in the last cycle, and counts from 0.15. It's unlimited, as in chemical vapour deposition, if it's over 30 or if a dose of the precursor by itself still deposits over a quarter as much after 200 to 1,900 s of it, on the shared steps, which lack any traps or routes that this cycle's add. That deposit may then still be changing, by tenfold or more. What one reactant deposits otherwise is named at about that share, and etching is a net loss of the metal. Such rates assume an endless supply of gas. Self-limited growth needn't be saturated, since the cycle may clear the residues that stop a reactant by itself. A window is where growth is self-limited, the metal's share of the deposit is within 9 at.% of the film's, the precursor doesn't go on depositing with its residues, and no foreign solid is named. One is named only if it's favoured at the end of every dose (in unlimited growth, of the precursor's), among the elements and the incomplete set of compounds, nearly all binary, that were calculated. The face also has to hold over one atom a nm² of each of its foreign elements, even if only in whole ligands, so a solid may be favoured within a window too. Of several, the one that gains most for each of its atoms is named, though another may be more stable. All four functionals put every checked deposition from a halide, a carbonyl or RuO4 too far uphill, by about half of its enthalpy's mean size, so a lack of growth, or etching, may be false even where they agree.", "doubt": "As the precursor lands, a ligand already lets go of much of its hold on the metal, so its binding includes that, and its first barriers aren't those of the whole molecule. Whether a search finds such a form is partly chance, and can make similar precursors' binding differ by over 2 eV. The precursor's carbon has no sink in the model's main runs, so any that stays shuts the face, and limits the growth by assumption. A lack of deposition by the precursor alone, or a window's upper end, is therefore no sign that it's stable. In the other limit, if its carbon can also become graphite with no barrier, which may be too easy, the precursor alone first goes on depositing at 400 °C in rev-vdW-DF2. Only bare C atoms and chains become graphite, so any other fragments can jam the face, and delay that by over 100 K. Near or below the simulated amounts of O*, DFT's layers rebuild the face or react, so their saturation is unsure, and a real face may go on reacting.", "rev-vdW-DF2": {"outcomes": {"50 to 275 °C": "no growth of Mo, with solid C favoured", "300 to 650 °C": "no growth of Mo, with solid MoO2 favoured"}, "°C": [100, 150, 200, 250, 300, 350, 400], "Mo in a cycle": [0, 0, 0, 0, 0, 0, 0], "Mo from the precursor alone, with no sink for its carbon": [0, 0, 0, 0, 0, 0, 0], "Mo from the precursor alone, if its residues can form solids, and its carbon graphite, with no barrier": [0, 0.0066, 0.015, 0, 0.0098, 0.058, 0.26], "C left in broken ligands by its first dose": [11, 12, 12, 12, 12, 11, 11], "at_400_°C_where_the_cycles_give_no_growth": {"left_on_each_nm2": {"O*": 15}}}, "r²SCAN+rVV10": {"outcomes": {"50 to 300 °C": "no growth of Mo, with solid C favoured", "325 to 650 °C": "no growth of Mo, with solid MoO2 favoured"}, "°C": [100, 150, 200, 250, 300, 350, 400], "Mo in a cycle": [0, 0, 0, 0, 0, 0, 0], "Mo from the precursor alone, with no sink for its carbon": [0, 0, 0, 0, 0, 0, 0], "Mo from the precursor alone, if its residues can form solids, and its carbon graphite, with no barrier": [0.015, 0, 0.018, 0.13, 2.2, 16, 49], "C left in broken ligands by its first dose": [12, 12, 12, 12, 12, 12, 11], "at_400_°C_where_the_cycles_give_no_growth": {"left_on_each_nm2": {"O*": 15}}}, "optB88-vdW": {"outcomes": {"50 to 225 °C": "no growth of Mo, with solid C favoured", "250 to 650 °C": "no growth of Mo, with solid MoO2 favoured"}, "°C": [100, 150, 200, 250, 300, 350, 400], "Mo in a cycle": [0, 0, 0, 0, 0, 0, 0], "Mo from the precursor alone, with no sink for its carbon": [0, 0, 0, 0, 0, 0, 0], "Mo from the precursor alone, if its residues can form solids, and its carbon graphite, with no barrier": [0.011, 0, 0.01, 0, 0.0076, 0.042, 0.18], "C left in broken ligands by its first dose": [11, 12, 12, 11, 11, 11, 11], "at_400_°C_where_the_cycles_give_no_growth": {"left_on_each_nm2": {"O*": 16}}}, "RPBE": {"outcomes": {"50 to 200 °C": "no growth of Mo, with solid C favoured", "225 to 650 °C": "no growth of Mo, with solid Mo4O11 favoured"}, "°C": [100, 150, 200, 250, 300, 350, 400], "Mo in a cycle": [0, 0, 0, 0, 0, 0, 0], "Mo from the precursor alone, with no sink for its carbon": [0, 0, 0, 0, 0, 0, 0], "Mo from the precursor alone, if its residues can form solids, and its carbon graphite, with no barrier": [0, 0, 0, 0, 0, 0.0073, 0.057], "C left in broken ligands by its first dose": [10, 9.9, 10, 9.6, 9.0, 9.0, 9.2], "at_400_°C_where_the_cycles_give_no_growth": {"left_on_each_nm2": {"O*": 14}}}, "rev-vdW-DF2, if every adsorbate crowds every other": {"50 to 200 °C": "no growth of Mo, with solid C favoured", "225 to 650 °C": "no growth of Mo, with solid MoO2 favoured"}, "rev-vdW-DF2, if a metal atom can join or leave the film with one halogen, as at a kink": {"50 to 275 °C": "no growth of Mo, with solid C favoured", "300 to 650 °C": "no growth of Mo, with solid MoO2 favoured"}}, "one_simulated_cycle": {"about": "Cycle 3 of rev-vdW-DF2's simulation at 400 °C, on each nm². Only the largest amounts are given.", "doses": [{"dose": "MoCp2Cl2", "gases_given_off_less_taken_up": {"O2(g)": 0.025}, "left_after_its_purge": {"O*": 15}}, {"dose": "H2O2", "gases_given_off_less_taken_up": {"H2O2(g)": -380, "O2(g)": 360, "H2(g)": 330, "H2O(g)": 55}, "left_after_its_purge": {"O*": 15}}]}, "simulated_window_up_to_400_°C": {"rev-vdW-DF2": "none", "r²SCAN+rVV10": "none", "optB88-vdW": "none", "RPBE": "none", "agreement": "No functional has one.", "rev-vdW-DF2, if every adsorbate crowds every other": "none", "rev-vdW-DF2, if the steps whose tops weren't found have no barrier": "none", "rev-vdW-DF2, if a metal atom can join or leave the film with one halogen, as at a kink": "none"}}